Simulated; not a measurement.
{"formula": "BaSrS2", "space_group": "R-3m", "property": "phonon spectrum", "method": {"name": "harmonic phonons by finite displacements in r²SCAN+rVV10", "program": "The DFT code for the forces and phonopy 4.13 for the interpolation, with our own scripts for the force constants and sums", "known_error": "In our tests of r²SCAN on insulators without moments, the highest optical frequency at Γ, without any longitudinal shift, was typically 1.3% from the measured one (91 crystals) and the entropy at 298 K 1.2% (62), with nine in ten within about 6 and 4%, but one soft polar mode was 30% too low."}, "notes": ["The force constants are from frozen waves at 8 distinct wavevectors, on a superlattice that is at least 17 Å across.", "The LO–TO splitting is from Born charges and ε∞ found by perturbation theory with r²SCAN.", "The optical frequencies at Γ are without the shift of the longitudinal modes.", "The sums over the modes are given whether or not the crystal survives to each temperature, and leave out anharmonicity and thermal expansion.", "An instability between the calculated wavevectors could be missed, as could a weak one to a uniform strain.", "The Debye temperature is that of a Debye spectrum with the same mean frequency, and can lie far from the usual one, which rests on the sound waves.", "The dispersion's lines are in the reciprocal axes of the conventional cell, and run from Γ up to the wave that doubles the primitive cell. A point with * is interpolated, which is least sure for the lowest branches, and can make a real mode imaginary. At ζ = 0 the longitudinal modes have their shift for that direction.", "Wavevectors q are in the reciprocal axes of the conventional cell.", "The remaining notes are on the crystal's structure and ground state.", "The gap in r²SCAN+rVV10 is typically 20 to 30% too narrow, by our tests."], "structure": {"cell": {"a": 4.382, "c": 21.543}, "sites": [["Ba", "3a", 0, 0, 0], ["Sr", "3b", 0, 0, 0.5], ["S", "6c", 0, 0, 0.2453]], "relaxed_in": "r²SCAN+rVV10", "starting_structure": "a calculated one from the Alexandria database"}, "values": {"has_imaginary_modes": false, "highest_frequency_cm-1": 276, "optical_frequencies_at_gamma_cm-1": [90, 90, 154, 171, 171, 175, 181, 181, 242], "highest_longitudinal_frequency_at_gamma_cm-1": 276, "frequencies_at_zone_boundary_cm-1": {"q = (0, 0, 3/2)": [59, 59, 71, 71, 92, 111, 174, 174, 180, 180, 260, 266], "q = (0, 1/2, 1)": [70, 71, 91, 95, 121, 158, 181, 181, 181, 182, 205, 241], "q = (1/2, 0, 1/2)": [73, 85, 94, 112, 114, 140, 176, 183, 186, 196, 220, 224]}, "dispersion_cm-1": {"(ζ, 0, 0)": {"ζ = 0": [0, 0, 0, 90, 91, 154, 171, 175, 181, 181, 242, 275], "ζ = 3/8*": [69, 79, 93, 105, 118, 132, 176, 181, 185, 200, 207, 245], "ζ = 3/4": [53, 53, 81, 92, 117, 135, 177, 178, 180, 189, 234, 239], "ζ = 9/8*": [46, 57, 77, 78, 90, 129, 172, 178, 181, 182, 246, 263], "ζ = 3/2": [70, 71, 91, 95, 121, 158, 181, 181, 181, 182, 205, 241]}, "(ζ, ζ, 0)": {"ζ = 0": [0, 0, 0, 90, 91, 154, 171, 175, 181, 181, 242, 275], "ζ = 1/6*": [58, 71, 93, 97, 111, 130, 176, 181, 185, 192, 217, 254], "ζ = 1/4": [79, 83, 98, 109, 116, 136, 180, 187, 195, 196, 199, 234], "ζ = 1/3*": [81, 94, 95, 111, 130, 131, 179, 185, 192, 198, 215, 218], "ζ = 1/2": [70, 71, 91, 95, 121, 158, 181, 181, 181, 182, 205, 241]}, "(0, 0, ζ)": {"ζ = 0": [0, 0, 0, 90, 90, 158, 171, 171, 181, 181, 242, 276], "ζ = 3/8*": [18, 18, 27, 88, 88, 153, 171, 171, 181, 181, 244, 275], "ζ = 3/4*": [36, 36, 52, 84, 84, 141, 172, 172, 181, 181, 250, 272], "ζ = 9/8*": [50, 50, 76, 77, 77, 124, 173, 173, 180, 180, 256, 269], "ζ = 3/2": [59, 59, 71, 71, 92, 111, 174, 174, 180, 180, 260, 266]}}, "density_of_states": {"bin_width_cm-1": 20, "percent_of_modes": [0, 1, 3, 11, 16, 7, 10, 3, 11, 22, 5, 7, 4, 1]}, "mean_frequency_cm-1": 147, "mean_frequency_by_element_cm-1": {"Ba": 93, "Sr": 117, "S": 190}, "debye_temperature_of_the_mean_frequency_K": 283, "widest_gap_cm-1": 13, "branch_groups": [{"branches": 6, "range_cm-1": [0, 158], "kinetic_energy_percent": {"Ba": 47, "Sr": 45}}, {"branches": 6, "range_cm-1": [171, 276], "kinetic_energy_percent": {"S": 92}}], "zero_point_energy_meV_per_atom": 27.4, "vibrational_free_energy_meV_per_atom": {"50 K": 27, "100 K": 22, "200 K": 1, "298 K": -31, "600 K": -175, "1000 K": -424}, "vibrational_entropy_J_per_K_mol_atoms": {"50 K": 4.1, "100 K": 13.0, "200 K": 27.0, "298 K": 36.3, "600 K": 53.3, "1000 K": 66.0}, "isochoric_heat_capacity_J_per_K_mol_atoms": {"50 K": 8.4, "100 K": 17.2, "200 K": 22.5, "298 K": 23.8, "600 K": 24.6, "1000 K": 24.8}, "isochoric_specific_heat_at_298_K_J_per_g_K": 0.329, "mean_on_site_force_constant_N_per_m": {"Ba": 81, "Sr": 78, "S": 71}, "rms_displacement_along_one_axis_at_298_K_Å": {"Ba": 0.095, "Sr": 0.095, "S": 0.098}, "rms_displacement_along_one_axis_at_0_K_Å": {"Ba": 0.039, "Sr": 0.043, "S": 0.055}, "rms_displacement_by_axis_at_298_K_Å": {"Ba": {"c": 0.096, "perpendicular to c": 0.095}, "Sr": {"c": 0.093, "perpendicular to c": 0.096}, "S": {"c": 0.098, "perpendicular to c": 0.098}}}, "ground_state": {"method": "r²SCAN+rVV10", "program": "dft", "energy_above_hull_meV_per_atom": 13, "magnetic_order": "none"}, "notes_on_the_results": {"notes": ["The zone's boundary is listed only where a wave doubles the cell. The softest mode there has 92% of its kinetic energy on Ba, and moves the atoms mostly perpendicular to c. Ba moves furthest."]}, "run_times": {"this_property": ["r²SCAN+rVV10 single point, 7 runs (4 atoms, 256 k-points): 8 to 15 s each on 4 vCPUs (AMD EPYC), summing to 89 s.", "r²SCAN+rVV10 single point, 27 runs: from 8 s (8 atoms, 128 k-points) to 17 s (16 atoms, 64 k-points) on 16 vCPUs (AMD EPYC), summing to 5.6 min.", "r²SCAN DFPT permittivity and Born charges with their ground state (4 atoms, 108 k-points, further k-points of its own for the field's response): 11 s on 4 vCPUs (Intel Xeon).", "phonopy, phonon spectrum and thermal properties from given force constants (4 atoms): 2 s on 4 vCPUs (AMD EPYC).", "phonopy, phonon density of states from given force constants (4 atoms): 1 s on 4 vCPUs (AMD EPYC).", "phonopy, phonon dispersion from given force constants (4 atoms): 2 s on 4 vCPUs (AMD EPYC).", "Together these used 97 vCPU-minutes."]}}